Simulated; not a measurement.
{"step": "CHNH* → HCN* + H*", "face": "NiSi(010)", "about": "Part of a network of reactions for the thermal atomic layer deposition of NiSi on itself. The slab was cut from the crystal at rev-vdW-DF2's lattice (a = 5.156, b = 3.364, c = 5.600 Å), and is 6.7 Å thick, with its lowest 40% of atoms held and Ni and Si outermost. In rev-vdW-DF2 its surface energy is 16% above that of the lowest face that was tried, (111), at chemical potentials midway between those of the film's equilibria with its two neighbouring solids. In rev-vdW-DF2's tests of this slab with Cl, CO and an adatom, a finer k-mesh than the energies' moved an energy of adsorption by up to 0.01 eV (0.9%), a wider cell (where the site was the same) by 0.05 eV (3.9%), and more held layers by 0.03 eV (2.3%), where the percentages are of those energies' mean size. Large adsorbates in the wide cell also shift the top atoms sideways, by up to 0.5 Å, which those tests don't cover. ", "method": "Plane-wave PAW DFT in our DFT code. rev-vdW-DF2 made the structures and vibrations, from starts that learned potentials proposed, and r²SCAN+rVV10, optB88-vdW and RPBE are single points on those structures. optB88-vdW is close kin to rev-vdW-DF2, so their agreement shows little, and RPBE has no dispersion, so it binds large fragments too weakly. A star marks what is adsorbed. Each fragment is alone in its cell on a clean face, where a film that grows is crowded and rough. Energies are electronic, with no zero-point energy unless they say so. The slab is Ni40Si40, with its lowest 32 atoms held, in a cell of 1.16 nm² by 22.5 Å, with a dipole correction. Its k-mesh is 2×2 shifted for structures and 3×3 shifted for energies, which are extrapolated from a Gaussian smearing of 0.2 eV. Each energy had a search for lower electronic states. rev-vdW-DF2's also tested for a magnet, and the other methods have spin only where it found one. Wavenumbers are with the slab held still, so by the reduced mass the stretch of a bond to one of its atoms is too low, by up to about half where that atom is much the lighter. Reactants and products are each at their lowest found, and apart, from runs that aren't among those timed here. Atoms count as bonded within 1.22 times the sum of their covalent radii plus 0.1 Å, and hollows of different stacking aren't told apart.", "search": "The learned potential PET-MAD began 18 scans and 40 guesses with the bonds half made, and refined the lowest, which it also tried at 24 other places. Another learned potential climbed from 32 copies of the lowest tops. DFT tried 2 of the lowest paths, and a lower one may exist. Moves between sites and conformers are taken to be faster than the step. One calculator jumped between all these structures, which is the likely cause of any warning on its trajectory's energy.", "known_errors": ["Against 15 barriers of small molecules on Ru, Rh, Ir and NiAl, derived from measurements (three are those of functionals that match molecular beams, one of them RPBE), the mean absolute error was 0.41 eV (46% of the mean size) in rev-vdW-DF2, 0.50 (55%) in r²SCAN+rVV10, 0.35 (39%) in optB88-vdW and 0.16 (18%) in RPBE. On average rev-vdW-DF2 put the 7 from the gas 0.56 eV (77%) too low, the 5 splittings on the surface 0.29 eV (31%) too low and the 3 recombinations 0.28 eV (22%) too high. In rev-vdW-DF2, 29 differences between them of over 0.2 eV (0.87 on average) were 58% off, and 86% had the right sign. So rev-vdW-DF2 missed our pass mark (0.2 eV and 25%, with differences under 50% off and 85% right in sign). RPBE met it. Trends between faces are barely tested. No measured case had a halogen, a precursor or a large ligand, or was on Mo or a silicide.", "A random 162 steps were searched again on PET-MAD alone, about three times as hard and from another seed. In rev-vdW-DF2 its top was over 0.1 eV lower (about 14% of a typical barrier) in 24, and that much higher in 11. Only 10 of the lower ones were converged saddles that lead to the products, and those were at most 0.5 eV lower.", "As a test of the program alone, VASP made r²SCAN+rVV10 single points on the same structures for 1099 steps of smaller fragments without spin. Its barriers differed from our DFT code's by a mean 0.004 eV (0.6% of their mean size), and by at most 0.03."], "outcome": "The top is a saddle that was converged on DFT's forces, with a negative curvature along its mode. DFT relaxations from its two sides gave the structures before and after it. Those could stop at 0.05 eV/Å, so either may be a shelf and no true minimum.", "top_above_the_reactants_eV": {"rev-vdW-DF2": 1.24, "r²SCAN+rVV10": 1.3, "optB88-vdW": 1.24, "RPBE": 1.26, "range": "0.06 eV, 5% of their mean size (0.06 eV without RPBE)"}, "reaction_energy_eV": {"rev-vdW-DF2": 0.29, "r²SCAN+rVV10": 0.2, "optB88-vdW": 0.22, "RPBE": 0.22, "range": "0.09 eV, 39% of their mean size (0.09 eV without RPBE)", "signs": "agree"}, "rates": {"about": "By transition-state theory, at kT/h over the highest in free energy of the top and the two sides, with no tunnelling, diffusion or count of equivalent paths. Where two fragments meet, a constant is per site, and is to be multiplied by both coverages. The adsorbate's atoms vibrate harmonically on a rigid slab, with imaginary modes and those under 50 cm⁻¹ raised to that, which understates the entropy of what is loosely bound.", "°C": [200, 300, 400], "forward": {"rev-vdW-DF2_zero_point_change_to_the_top_eV": -0.19, "rev-vdW-DF2_prefactor_over_the_top_at_300_°C_per_s": "7.1e+12", "log10_rate_constant_per_s": {"rev-vdW-DF2": [1.7, 3.7, 5.1], "r²SCAN+rVV10": [1.0, 3.1, 4.6], "optB88-vdW": [1.6, 3.6, 5.0], "RPBE": [1.5, 3.5, 4.9], "range": [0.7, 0.6, 0.5], "range_without_RPBE": [0.7, 0.6, 0.5]}}, "backward": {"rev-vdW-DF2_zero_point_change_to_the_top_eV": -0.08, "rev-vdW-DF2_prefactor_over_the_top_at_300_°C_per_s": "4.6e+12", "log10_rate_constant_per_s": {"rev-vdW-DF2": [3.3, 5.0, 6.1], "r²SCAN+rVV10": [1.7, 3.7, 5.0], "optB88-vdW": [2.6, 4.4, 5.6], "RPBE": [2.4, 4.2, 5.5], "range": [1.6, 1.3, 1.1], "range_without_RPBE": [1.6, 1.3, 1.1]}}}, "in_rev-vdW-DF2": {"apart": {"CHNH*": "C to 1 Ni and 1 Si; N to 1 Si", "HCN*": "C to 1 Si; N to 1 Si", "H*": "H to 1 Si"}, "along_the_path": {"before": {"eV_against_the_top_on_the_structures_mesh": -1.25, "parting_N3–H4_Å": 1.02, "bonded": "C to 1 Ni and 1 Si; N to 1 Si"}, "top": {"eV_against_the_top_on_the_structures_mesh": 0.0, "parting_N3–H4_Å": 1.45, "bonded": "C to 1 Ni and 1 Si; N to 1 Si; H to 1 Si"}, "after": {"eV_against_the_top_on_the_structures_mesh": -0.96, "parting_N3–H4_Å": 3.17, "bonded": "C to 1 Si; N to 1 Si; H to 1 Si"}}, "at_the_top": {"bonds_to_the_slab_Å": {"C1–Si(s)": [1.93], "C1–Ni(s)": [2.3], "N3–Si(s)": [1.78], "H4–Si(s)": [1.75]}, "own_bonds_Å": {"C1–H2": 1.1, "C1–N3": 1.33}, "bader_charge_e": -1.52, "bader_charges_e": {"C1": -0.14, "H2": 0.06, "N3": -1.4, "H4": -0.04}, "work_function_eV": {"clean": 5.01, "with_it": 4.95}, "d_band_centre_of_the_bonded_atoms_when_clean_eV": -1.77, "largest_move_of_a_slab_atom_Å": 0.21, "wavenumbers_cm-1": "1380i 189 325 378 453 578 710 942 1039 1211 1280 2956", "structure_Å": "C1 0.00 0.00 1.43; H2 0.56 -0.13 2.37; N3 -0.87 1.00 1.37; H4 -0.39 2.37 1.32; Si(s) 0.17 -1.34 0.04; Ni(s) 1.70 0.32 -0.09; Si(s) -1.94 1.17 -0.04; Si(s) 0.17 3.56 0.16"}}, "run_times": ["a search for a fragment's poses with the learned potential PET-MAD (84 atoms): 154 s on 16 vCPUs (AMD EPYC).", "a search for a step's saddles with the learned potential PET-MAD (84 atoms): 991 s on 16 vCPUs (Intel Xeon).", "rev-vdW-DF2 search for a saddle and its ends in our DFT code, with the learned potential PET-MAD choosing the steps (84 atoms): 881 s on 16 vCPUs (Intel Xeon).", "rev-vdW-DF2 relaxation of a slab in our DFT code (80 atoms): 40 s on 16 vCPUs (Intel Xeon).", "rev-vdW-DF2 single point on a slab in our DFT code, with a search for lower electronic states, 3 runs (80 to 84 atoms): 25 to 288 s each on 16 vCPUs (AMD EPYC, Intel Xeon).", "r²SCAN+rVV10 single point on a slab in our DFT code, with a search for lower electronic states, 2 runs (80 to 84 atoms): 169 to 243 s each on 16 vCPUs (AMD EPYC, Intel Xeon).", "optB88-vdW single point on a slab in our DFT code, with a search for lower electronic states, 2 runs (80 to 84 atoms): 48 to 65 s each on 16 vCPUs (AMD EPYC, Intel Xeon).", "RPBE single point on a slab in our DFT code, with a search for lower electronic states, 2 runs (80 to 84 atoms): 28 to 55 s each on 16 vCPUs (AMD EPYC).", "searches for saddles and their ends with a learned potential, and not DFT (84 atoms): 13 s on one shared H100.", "rev-vdW-DF2 force constants of an adsorbate by finite differences in our DFT code (84 atoms): 407 s on 16 vCPUs (AMD EPYC)."]}